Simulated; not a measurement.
{"formula": "HfTiBiP", "space_group": "P-3m1", "property": "electric field gradients and quadrupole couplings", "method": {"name": "r²SCAN", "program": "dft", "known_error": "In our tests on 74 crystals, 83 quadrupole couplings of various elements lay typically 10% from the measured ones, and within 25% four times in five, though small ones can be far off."}, "notes": ["The gradients are for atoms at rest. Vzz is the tensor's principal value of largest size. A coupling is the size of eQVzz/h, for the isotope's tabulated quadrupole moment Q (Stone, IAEA, INDC(NDS)-0833, 2021, and for Bi arXiv:2503.19488). A site's number counts its element's sites in the structure's order. The gradients are calculated with harder PAW data than usual, which can change the gradients at elements other than Bi by about a tenth.", "Spin–orbit coupling is left out, which can move the gradients at and beside Hf and Bi. In our tests it moved some heavy elements' by next to nothing, and Bi's in Bi₂Se₃ by over half."], "caution": "Some of these results are doubtful; see the notes after them.", "values": {"sites": {"Hf": {"Vzz_1e21_V_per_m2": -3.01, "asymmetry": 0.0, "isotope": "177Hf", "quadrupole_coupling_size_MHz": 245, "highest_NQR_line_MHz": 52.5}, "Ti": {"Vzz_1e21_V_per_m2": -0.4, "asymmetry": 0.0, "isotope": "49Ti", "quadrupole_coupling_size_MHz": 2.38, "highest_NQR_line_MHz": 0.511}, "Bi": {"Vzz_1e21_V_per_m2": -17.9, "asymmetry": 0.0, "Vzz_axis": "along c", "isotope": "209Bi", "quadrupole_coupling_size_MHz": 182, "highest_NQR_line_MHz": 30.4}, "P1": {"Vzz_1e21_V_per_m2": 0.21, "asymmetry": 0.0}, "P2": {"Vzz_1e21_V_per_m2": 0.56, "asymmetry": 0.0}}}, "structure": {"cell": {"a": 3.755, "c": 13.125}, "sites": [["Hf", "2d", "1/3", "2/3", 0.1026], ["Ti", "2d", "1/3", "2/3", 0.4088], ["Bi", "2d", "1/3", "2/3", 0.7383], ["P", "1a", 0, 0, 0], ["P", "1b", 0, 0, 0.5]], "relaxed_in": "r²SCAN", "starting_structure": "a calculated one from the Open Quantum Materials Database"}, "ground_state": {"method": "r²SCAN", "program": "dft", "energy_above_hull_meV_per_atom": 35, "magnetic_order": "none"}, "notes_on_the_results": {"notes": ["By Löwdin's projections, Bi's p orbital along the axis of Vzz holds 1.28 electrons, and the two across it 1.19 each on average. These counts move charge from anions to cations, so they compare only between sites with like neighbours, and to about 0.03 electron. In our tests an imbalance of under 0.2 electron followed the gradient poorly.", "At Hf, Ti, P1 and P2, a coarser mesh of k-points may change the gradient by up to a quarter, or by 0.04 × 10²¹ V/m² where it is small."]}, "run_times": {"this_property": ["r²SCAN single point with electric field gradients, 2 runs (8 atoms, 800 eV cutoff): 30 s (1,445 k-points) and 35 s (3,388 k-points) on 16 vCPUs.", "r²SCAN single point (8 atoms, 676 k-points): 39 s on 4 vCPUs (Intel Xeon).", "Together these used 20 vCPU-minutes."]}}